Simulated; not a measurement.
{"formula": "Ta3B2S", "space_group": "P6_3/mmc", "property": "plasma frequency and Fermi velocity", "method": {"name": "r²SCAN", "program": "The DFT code and BoltzTraP2 26.3.1", "known_error": "In our tests on 28 metals, its plasma frequencies missed the measured ones by 13% in the median and were mostly too high, most of all in the magnets Fe and FeSn, at 1.7 and 2.6 times the measured."}, "notes": ["BoltzTraP2 interpolated the bands from 320 irreducible k-points. The sums over the Fermi surface are at 300 K, without spin–orbit coupling. The plasma frequency is Drude's, unscreened. All electrons are taken to have one mean free path λ, which isn't calculated. Correlations that make electrons heavier are left out."], "structure": {"cell": {"a": 3.324, "c": 16.745}, "sites": [["Ta", "2a", 0, 0, 0], ["Ta", "4f", "1/3", "2/3", 0.1448], ["B", "4f", "1/3", "2/3", 0.5778], ["S", "2b", 0, 0, 0.25]], "relaxed_in": "r²SCAN", "starting_structure": "a calculated one from the Open Quantum Materials Database"}, "values": {"plasma_frequency_eV": 4.4, "rms_fermi_velocity_1e5_m_per_s": 6.39, "resistivity_times_mean_free_path_1e-16_ohm_m2": 16.9, "lowest_plasma_frequency_eV": 3.91, "highest_plasma_frequency_eV": 4.63, "resistivity_times_mean_free_path_along_best_axis_1e-16_ohm_m2": 15.6, "resistivity_times_mean_free_path_along_worst_axis_1e-16_ohm_m2": 20.4}, "ground_state": {"method": "r²SCAN", "program": "dft", "energy_above_hull_meV_per_atom": 95, "magnetic_order": "none"}, "notes_on_the_results": {"notes": ["The plasma frequency is 4.63 eV in the ab plane and 3.91 along c, with a root mean square of 4.40. On their own k-mesh, these sums have 0.24 states per eV and atom at the Fermi level.", "The resistivity times λ is 15.6 × 10⁻¹⁶ Ω m² in the ab plane and 20.4 along c, with a harmonic mean of 16.9."]}, "run_times": {"this_property": ["r²SCAN single point with band energies (12 atoms, 432 k-points, bands at 48 k-points): 26 s on 4 vCPUs (Intel Xeon).", "r²SCAN single point with band energies, 4 runs (12 atoms, 432 k-points): from 6 s (bands at 132 k-points) to 12 s (bands at 320 k-points) on 16 vCPUs (AMD EPYC), summing to 37 s.", "BoltzTraP2, band interpolation and Boltzmann transport, 3 runs (12 atoms): from 6 s (7 bands, 48 irreducible k-points) to 9 s (8 bands, 320 irreducible k-points) on 4 vCPUs (Intel Xeon), summing to 23 s.", "Together these used 13 vCPU-minutes."]}}